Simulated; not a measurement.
{"formula": "La3Pd3In2Sn", "space_group": "Amm2", "property": "Mössbauer parameters", "of": {"nucleus": "119Sn"}, "method": {"name": "r²SCAN", "program": "dft", "known_error": "In our tests its isomer shifts missed 27 measured ones by 0.12 mm/s on average, and its splittings were typically a quarter off, and too large for tin(II)."}, "notes": ["The parameters are for atoms at rest. Velocities are for the γ ray of 23.87 keV. The splitting has the sign of eQVzz, for the excited level's tabulated quadrupole moment Q of −132 mb (Stone, IAEA, INDC(NDS)-0833, 2021).", "The isomer shift is against CaSnO₃ or SnO₂, from the density at the nucleus by a straight line that is fitted to the measured shifts of 27 sites. How well it ranks similar crystals hasn't been tested.", "Spin–orbit coupling is left out, which can move the gradients at and beside In and Sn. In our tests it moved some heavy elements' by next to nothing, and Bi's in Bi₂Se₃ by over half."], "values": {"sites": {"Sn": {"isomer_shift_mm_per_s": 1.81, "quadrupole_splitting_mm_per_s": -0.98, "Vzz_1e21_V_per_m2": 11.5, "asymmetry": 0.4, "Vzz_axis": "along c"}}}, "structure": {"cell": {"a": 4.27, "b": 13.241, "c": 7.668}, "sites": [["La", "2a", 0, 0, 0], ["La", "4d", 0, 0.2071, 0.3738], ["Pd", "2a", 0, 0, 0.5779], ["Pd", "4e", 0.5, 0.1663, 0.0826], ["In", "4e", 0.5, 0.1211, 0.7052], ["Sn", "2b", 0.5, 0, 0.3402]], "relaxed_in": "r²SCAN", "starting_structure": "a guess, made by putting other elements into another crystal's structure, and relaxing or resizing it with learned potentials"}, "ground_state": {"method": "r²SCAN", "program": "dft", "energy_above_hull_meV_per_atom": 0, "magnetic_order": "none"}, "notes_on_the_results": {"notes": ["By Löwdin's projections, Sn's valence shell holds 1.34 s and 2.91 p electrons, of which the p orbital along the axis of Vzz holds 0.86 electrons, and the two across it 1.02 each on average. These counts move charge from anions to cations, so they compare only between sites with like neighbours, and to about 0.03 electron. In our tests an imbalance of under 0.2 electron followed the gradient poorly. In a few test crystals an s electron was worth about +3.6 mm/s of shift, and a p electron −0.4."]}, "run_times": {"this_property": ["r²SCAN single point with electric field gradients, 2 runs (9 atoms): 28 s (960 k-points) and 51 s (1,920 k-points) on 16 vCPUs (AMD EPYC).", "r²SCAN single point (9 atoms, 420 k-points): 72 s on 4 vCPUs (AMD EPYC).", "Together these used 26 vCPU-minutes."]}}